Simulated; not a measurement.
{"property": "core-level binding energies and their shifts (XPS)", "surface": "Ge(100)-(2×1), with one OH and one H on each dimer, and every OH on the same side of the row", "species": "What this step leaves on the surface.", "step": "First ligand exchange, on Ge(100)-(2×1), with one OH and one H on each dimer, and every OH on the same side of the row: ZrCp(NMe₂)₃ binds at O–H and loses NMe₂ as HNMe₂", "equation": "O–H* + ZrCp(NMe₂)₃ → O–Zr(C₅H₅)(NMe₂)₂* + HNMe₂", "notation": "A star marks what is bound to the surface. Cp is cyclopentadienyl and NMe₂ is dimethylamido.", "molecules": ["ZrCp(NMe₂)₃, (cyclopentadienyl)tris(dimethylamido)zirconium", "HNMe₂, dimethylamine"], "structure_from": "r²SCAN+rVV10 in our DFT code relaxed it, after a search with a learned potential. In that functional the step's energy is -1.65 eV, where a negative one is downhill. That doesn't show that the step occurs, and the product may have lower forms.", "series": ["Core levels after a step on several surfaces: ZrCp(NMe₂)₃ binds at X–H and loses NMe₂ as HNMe₂, changing the surface", "Core levels after a step on Ge(100)-(2×1), with one OH and one H on each dimer, and every OH on the same side of the row: a precursor of Zr binds at O–H and loses NMe₂ as HNMe₂, changing the rest of the precursor"], "slab": "The slab was cut from the bulk crystal, with 7 atomic layers and an H-capped back. The lowest 2 layers and their H are held. The best arrangements from annealing with the learned potential PET-MAD-S were at most 0.01 eV lower in DFT. Here its cell has 56 Ge, 4 O, 40 H, Zr, 9 C and 2 N in all, on 1.28 nm², which makes 0.78 of the added species per nm².", "definition": "A binding energy is the energy that takes one electron out of that atom's core shell, with the other electrons relaxed and the nuclei held, as in the main line of an X-ray photoelectron spectrum (XPS). It counts from the clean face's vacuum level, with the substrate's own lines held where they are on the clean face, as spectra are aligned in practice. A measured spectrum counts from the sample's Fermi level, and so lies several eV lower, so it's the distances between the lines here, the substrate's included, that compare with one. A shift is this line less the other, so that a positive one is a higher binding energy. Its initial-state part is the change in the depth of the shell's Kohn–Sham level without a hole, and its final-state part is the rest, which is negative where the hole is better screened. Satellites, multiplets and vibrations are left out.", "method": "Plane-wave PAW DFT in VASP 6.6.1, in r²SCAN, HSE06 and PBEsol, all on that one structure, with a cutoff of 450 eV, real-space projectors, Gaussian smearing of 0.05 eV, a shifted 2×2 mesh, and the Coulomb kernel cut off across the vacuum. The PAW files are Ge_d, O, H, Zr_sv, C and N_GW. Each energy is the difference of two self-consistent total energies, with and without the hole (ΔSCF). The hole is spherical and has no spin, and the rest of the core is frozen. The runs have no spin. The electron leaves the slab. Our own classical correction turns the thin slab, with a hole in every cell, into a thick solid with one hole. It treats the hole as a charge in a layered dielectric (after Komsa and Pasquarello, Phys. Rev. Lett. 110, 095505, 2013), whose permittivity is the slab's own answer to a field in r²SCAN. With a hole the bands' fillings are held, with few or no empty bands, so VASP's warnings of too few bands and of their order are expected. The energy is minimised until a step gains under 3 meV, or for at most 16 steps (twice, if those still gain over 30), in PBEsol from the ground state's orbitals, and then in each other functional from the last one's. That aims at the state which grows out of the ground state, though where the hole pulls an empty level down, electrons can drift into it. Ge's 3d shell is in the valence, so a hole in its 3p shell stands in for one in 3d. HSE06 took one point of that mesh, plus r²SCAN's change from there to the whole mesh. Charges are Bader's, from critic2, and count the hole's own. They're only a rough guide to a shift, since a hole makes its atom's basin swell, and the border between two atoms of one element moves easily. So a species' gain of Bader electrons overstates what the hole draws from the slab, most of all where its atom is bonded to the surface. A bond here is a distance within about 0.4 Å of the sum of two covalent radii.", "scale": "The calculation gives only differences, so each functional is made to match one measured line of each element, which no shift depends on: Zr 3d5/2 at 178.8 eV from the Fermi level in zirconium (as given by the X-Ray Data Booklet), with HSE06 made to match r²SCAN on ZrCl4 gas instead; N 1s at 405.52 eV in NH3 gas (as given by Jana and Herbert, 2023); C 1s at 290.84 eV in CH4 gas (as given by Wang and Chong, 2025); O 1s at 539.9 eV in H2O gas (as given by Ozaki et al., 2016); Ge 3d5/2 at 36.85 eV in GeH4 gas (our estimate from the unresolved doublet's 36.9 eV in Perry and Jolly, 1973, on a later calibration). ", "known_errors": "Our lab check was on bare and ended faces of Si, Ge, diamond and SiC, small organic molecules on Si and Ge, and bare III–V faces. r²SCAN missed 31 measured shifts between two lines of one element in one sample by 0.12 eV on average, or 25% of their mean size (HSE06 by 0.12 eV and PBEsol by 0.14 eV), and by 0.6 at most, and had the right sign in 24 of the 25 of 0.2 eV or more. It missed 6 distances between lines of unlike elements by 0.17 eV on average, or 0.06% (HSE06 by 0.16 eV and PBEsol by 0.24 eV), and by 0.3 at most. In a change of those from one species or surface to another it missed by 0.23 eV, or 25% of the changes' mean size. That met our own marks. It had no case like this one, with such a species on this sort of substrate, so these values' errors may be larger. A transition metal's own line in a compound is less sure: r²SCAN missed 6 measured shifts of Ti, Cr, Fe and Co between gases by 0.45 eV on average, or 18% (HSE06 by 0.30 eV). The scale of Zr is set in a metallic crystal, and carries over to other materials less well. On such scales r²SCAN's binding energies of gases were off from measurements by -0.1 to +0.1 eV for Sn, -1.2 to -0.3 eV for Ti, -1.1 to -0.3 eV for Cr, +0.3 to +0.4 eV for Fe and +0.2 to +0.9 eV for Co (at most 0.3%), and no other element was tested. A distance between such a line and another element's has that error too, and shifts between like compounds should be surer. On the molecules by which we chose the PAW files, r²SCAN's shifts differed on average from those of all-electron PySCF, whose whole core relaxes, by 0.05 eV for Zr (2%; 4 molecules; 0.05 eV in the final-state part alone), 0.04 eV for N (1%; 8 molecules; 0.02 eV in the final-state part alone), 0.05 eV for C (1%; 10 molecules; 0.03 eV in the final-state part alone), 0.03 eV for O (2%; 8 molecules; 0.05 eV in the final-state part alone) and 0.04 eV for Ge (1%; 5 molecules; 0.10 eV in the final-state part alone). In tests on a few insulators and semiconductors, a line moved by 0.03 eV on average and 0.16 at most with the holes twice as far apart, at the same coverage (21 holes, in PBEsol); by 0.03 eV on average and 0.10 at most with a thicker slab (9 holes, in PBEsol); by 0.01 eV on average and 0.08 at most with a finer k-mesh (15 holes, in PBEsol); by 0.03 eV on average and 0.13 at most with a cutoff of 600 eV and exact projectors (9 holes, in r²SCAN). No shift of a surface species from a free molecule was checked against measurements, and such a one also has the error of the face's vacuum level. The lines are for this coverage, and include the field of the species in the other cells. In three PBEsol tests outside metals, a quarter of the coverage moved a line by 0.14 to 0.37 eV, or 14 to 27% of the species' change to the vacuum level. A line also depends on its structure: bonds 0.02 Å shorter moved one molecule's Hf 4f by 0.22 eV.", "substrate": {"about": "Its own lines are of a hole on one atom near the clean slab's middle, which is only 6 Å under its outermost atoms, moved by their initial-state shifts to the mean of that element's atoms there.", "binding_energy_eV": {"Ge 3d5/2": {"r²SCAN": 33.84, "HSE06": 33.95, "PBEsol": 33.87}}, "standard_deviation_of_those_atoms'_levels_in_r²SCAN_eV": {"Ge": 0.11}, "electronic_permittivity_in_the_slab's_middle_in_r²SCAN": 15.0, "change_of_the_vacuum_level_from_the_clean_face's_in_r²SCAN_eV": -0.39}, "lines": [{"line": "Zr 3d5/2", "atom": "Zr1", "which_is": "Zr in C9H17N2Zr, bonded to 2 N and 5 C, and to O of the surface", "atoms_like_it_with_itself": 1, "bond_lengths_ang": {"N": [2.04, 2.11], "C": [2.5, 2.53, 2.53, 2.55, 2.56], "surface O": [1.96]}, "height_over_the_clean_face's_outermost_heavy_atom_ang": 1.9, "binding_energy_eV": {"r²SCAN": 185.19, "HSE06": 185.13, "PBEsol": 184.9}, "shifts": [{"from": "free ZrCp(NMe2)3's Zr bonded to 3 N and 5 C", "eV": {"r²SCAN": -0.27, "HSE06": -0.26, "PBEsol": -0.29}, "initial-state_part_in_r²SCAN_eV": 0.78, "final-state_part_in_r²SCAN_eV": -1.05}], "in_r²SCAN": {"bader_charge_without_and_with_the_hole_e": [2.34, 2.24], "species'_gain_of_bader_electrons_with_the_hole": 0.29, "correction_for_the_hole's_images_already_included_eV": 3.11}}, {"line": "N 1s", "atom": "N2", "which_is": "N in C9H17N2Zr, bonded to 2 C and Zr", "atoms_like_it_with_itself": 2, "bond_lengths_ang": {"C": [1.45, 1.45], "Zr": [2.11]}, "hydrogen_bonds": ["accepted from O, 1.81 Å from the H"], "height_over_the_clean_face's_outermost_heavy_atom_ang": 1.7, "binding_energy_eV": {"r²SCAN": 402.33, "HSE06": 402.37, "PBEsol": 402.51}, "shifts": [{"from": "free ZrCp(NMe2)3's N bonded to 2 C and Zr (the mean of 3 such atoms, at 402.79 eV in r²SCAN, which lie from 402.59 to 402.92)", "eV": {"r²SCAN": -0.46, "HSE06": -0.44, "PBEsol": -0.48}, "initial-state_part_in_r²SCAN_eV": 0.65, "final-state_part_in_r²SCAN_eV": -1.11}], "in_r²SCAN": {"bader_charge_without_and_with_the_hole_e": [-1.28, -1.22], "species'_gain_of_bader_electrons_with_the_hole": 0.16, "range_of_the_like_atoms'_initial-state_shifts_from_this_one_eV": [0.0, 0.11], "correction_for_the_hole's_images_already_included_eV": 3.09}}, {"line": "C 1s", "atom": "C3", "which_is": "C in C9H17N2Zr, bonded to 3 H and N", "atoms_like_it_with_itself": 4, "bond_lengths_ang": {"H": [1.1, 1.1, 1.1], "N": [1.45]}, "height_over_the_clean_face's_outermost_heavy_atom_ang": 0.9, "binding_energy_eV": {"r²SCAN": 289.89, "HSE06": 289.92, "PBEsol": 289.82}, "shifts": [{"from": "free ZrCp(NMe2)3's C bonded to 3 H and N", "eV": {"r²SCAN": -0.92, "HSE06": -0.89, "PBEsol": -0.98}, "initial-state_part_in_r²SCAN_eV": 0.47, "final-state_part_in_r²SCAN_eV": -1.39}], "in_r²SCAN": {"bader_charge_without_and_with_the_hole_e": [0.37, -0.76], "species'_gain_of_bader_electrons_with_the_hole": 0.1, "range_of_the_like_atoms'_initial-state_shifts_from_this_one_eV": [-0.04, 0.18], "correction_for_the_hole's_images_already_included_eV": 2.98}}, {"line": "C 1s", "atom": "C4", "which_is": "C in C9H17N2Zr, bonded to H, 2 C and Zr", "atoms_like_it_with_itself": 5, "bond_lengths_ang": {"H": [1.08], "C": [1.41, 1.42], "Zr": [2.55]}, "height_over_the_clean_face's_outermost_heavy_atom_ang": 3.6, "binding_energy_eV": {"r²SCAN": 289.36, "HSE06": 289.48, "PBEsol": 289.4}, "shifts": [{"from": "free ZrCp(NMe2)3's C bonded to H, 2 C and Zr", "eV": {"r²SCAN": -0.47, "HSE06": -0.46, "PBEsol": -0.5}, "initial-state_part_in_r²SCAN_eV": 0.47, "final-state_part_in_r²SCAN_eV": -0.94}], "in_r²SCAN": {"bader_charge_without_and_with_the_hole_e": [-0.22, -1.27], "species'_gain_of_bader_electrons_with_the_hole": 0.14, "range_of_the_like_atoms'_initial-state_shifts_from_this_one_eV": [-0.16, 0.05], "correction_for_the_hole's_images_already_included_eV": 3.28}}, {"line": "O 1s", "atom": "O5", "which_is": "surface O bonded to Ge, and to Zr of the species", "atoms_like_it_with_itself": 1, "bond_lengths_ang": {"Ge": [1.76], "species Zr": [1.96]}, "height_over_the_clean_face's_outermost_heavy_atom_ang": 0.0, "binding_energy_eV": {"r²SCAN": 534.65, "HSE06": 534.61, "PBEsol": 534.75}, "in_r²SCAN": {"bader_charge_without_and_with_the_hole_e": [-1.27, -0.78], "correction_for_the_hole's_images_already_included_eV": 2.83}}], "agreement_of_the_functionals": {"shifts_whose_sign_they_agree_on": 4, "shifts_whose_sign_they_disagree_on": 0, "their_mean_span": "0.05 eV, or 9% of the shifts' mean size"}, "clean_face's_top_atoms'_binding_energies_in_r²SCAN_eV": ["O bonded to H and Ge, 0.0 Å deep: 536.06"], "structure": {"about": "In Å, with z along the outward normal. The atoms with lines are numbered, and the rest of the species and the slab's nearest atoms follow.", "cell_ang": [[11.313, 0.0, 0.0], [0.0, 11.313, 0.0], [0.0, 0.0, 26.0]], "atoms": ["Zr1 0.00 0.00 0.00", "N2 0.62 2.01 -0.19", "C3 -0.27 2.85 -0.98", "C4 -1.36 -1.36 1.67", "O5 -0.18 -0.50 -1.89", "C -2.19 -1.13 0.55", "C -2.44 0.26 0.48", "C -1.78 0.88 1.57", "C -1.11 -0.12 2.30", "H -0.98 -2.32 1.98", "H -2.54 -1.87 -0.16", "H -3.03 0.76 -0.28", "H -1.78 1.94 1.79", "H -0.50 0.04 3.18", "C 2.77 -0.66 -0.07", "N 1.66 -0.84 0.85", "C 2.07 -1.55 2.04", "H 3.56 -0.02 0.35", "H 3.23 -1.62 -0.35", "H 2.45 -0.18 -1.00", "H 2.46 -2.55 1.79", "H 2.87 -1.01 2.57", "H 1.23 -1.66 2.72", "C 1.24 2.76 0.88", "H 0.30 3.65 -1.48", "H -1.05 3.33 -0.37", "H -0.76 2.27 -1.77", "H 1.82 3.60 0.49", "H 0.49 3.18 1.58", "H 1.91 2.12 1.46", "Ge 0.15 -0.93 -3.56", "H 2.02 2.16 -1.33", "H -0.60 -5.77 -2.07", "O -3.25 -3.29 -1.90", "H 2.25 -3.07 -2.10", "H 7.89 2.63 -2.08", "O 2.77 2.56 -1.85", "H -3.96 -3.87 -1.61", "H 5.14 -0.22 -2.09", "Ge -0.95 -5.47 -3.54", "Ge 2.98 1.94 -3.51", "Ge 4.74 0.15 -3.53", "Ge 1.92 -2.70 -3.56", "Ge 1.08 0.99 -4.77", "Ge -1.77 -1.84 -4.78", "Ge 7.54 2.99 -3.54"]}, "run_times": ["the ground state of a slab in VASP, in PBEsol and then r²SCAN, with its answer to a field (112 atoms): 1,116 s on 16 vCPUs (Intel Xeon).", "the ground state of a slab in VASP, in PBEsol and then r²SCAN and then HSE06 (112 atoms): 2,763 s on 16 vCPUs (AMD EPYC).", "a core hole of a slab in VASP, in PBEsol and then r²SCAN, 5 runs (112 atoms): 637 to 799 s each on 16 vCPUs (AMD EPYC, Intel Xeon).", "a core hole of a slab in VASP, in PBEsol and then r²SCAN and then HSE06, 5 runs (112 atoms): 1,731 to 2,944 s each on 16 vCPUs (AMD EPYC, Intel Xeon)."]}